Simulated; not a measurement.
{"formula": "Nb3W(PO4)6", "space_group": "R3", "property": "magnetic ordering temperature, exchange couplings and magnons", "method": {"name": "r²SCAN+U (U = 3 eV on W) fit to collinear orders' energies, with a classical Monte Carlo", "program": "The DFT code and UppASD 6.0.2", "known_error": "On oxides and fluorides with a U it was mostly too low, and came within a quarter of the measured ordering temperature for 7 of 9 in our first test but only 1 of 11 in a second, where it gave 0.1 to 2 times the measured one, and it was far too high for a ferromagnetic iodide."}, "notes": ["These values belong to the calculated collinear order, which may well not be the real one, and another order would have others.", "The couplings are from the energies of collinear orders, with the relaxed crystal held. 6 runs were made, in cells of up to 68 atoms. The k-meshes have 24 to 25 points.", "The Curie–Weiss temperature is much rougher than an ordering temperature, and can have the wrong sign where couplings compete.", "A coupling's neighbours are the number of such pairs that an atom of its first site has, on average.", "With the same couplings, quantum spins S would have mean-field and Curie–Weiss temperatures (S + 1)/S times as large as these classical ones.", "With a U the couplings and magnons may still be too strong. Classical spins order too low, which can hide that in the temperature.", "The values leave out spin–orbit coupling.", "The remaining notes are on the crystal's structure and ground state.", "The gap in r²SCAN+U may be too narrow, but a U on Mo or W can also open a gap in a crystal that is really a metal.", "The magnetic orders were compared without spin–orbit coupling, which is strong on W, and can change which is lowest.", "r²SCAN+U can choose the wrong magnetic order, or give one to a crystal that really has none."], "caution": "Some of these results are doubtful; see the notes after them.", "structure": {"cell": {"a": 8.7, "c": 22.316}, "sites": [["Nb", "3a", 0, 0, 0], ["Nb", "3a", 0, 0, 0.2163], ["Nb", "3a", 0, 0, 0.4987], ["W", "3a", 0, 0, 0.7154], ["P", "9b", 0.0042, 0.7209, 0.1075], ["P", "9b", 0.0515, 0.3829, 0.2754], ["O", "9b", -0.0011, 0.1879, 0.2634], ["O", "9b", 0.0205, 0.1943, 0.5519], ["O", "9b", 0.0485, 0.8456, 0.053], ["O", "9b", 0.056, 0.836, 0.7689], ["O", "9b", 0.1706, 0.446, 0.3289], ["O", "9b", 0.1504, 0.6621, 0.8307], ["O", "9b", 0.175, 0.4578, 0.6187], ["O", "9b", 0.1615, 0.6866, 0.1153]], "relaxed_in": "r²SCAN+U (U = 3 eV on W)", "starting_structure": "a calculated one from the Materials Project"}, "values": {"curie_temperature_K": 3.0, "mean_field_temperature_K": 3.8, "curie_weiss_temperature_K": 3.8, "model_keeps_the_order": true, "magnon_bandwidth_meV": 0.91, "mean_spins_with_what_they_induce_μB": {"W": 3.0}, "chief_couplings": [{"pair": "W–W", "distance_Å": 8.7, "neighbours": 6, "J_meV": 0.12}, {"pair": "W–W", "distance_Å": 8.98, "neighbours": 6, "J_meV": 0.05}]}, "ground_state": {"method": "r²SCAN+U", "program": "dft", "energy_above_hull_meV_per_atom": 0, "magnetic_order": "ferromagnetic", "kind_of_order_is_decided_in_this_method": false}, "notes_on_the_results": {"notes": ["They are fitted to E = −Σ J e·e over pairs of unit vectors, so a positive J favours parallel spins. There are 2 couplings, out to 9.0 Å, which take in those of longer bonds. The fit misses the energies by 0.02 meV per spin, where those energies span 0.66 meV per spin. So large a misfit could hide weak couplings that matter, so the results are rough.", "All of one atom's couplings add up to: W +0.99 meV.", "In the model this order is stable against every small turn, so no spiral, canting or other order lies lower.", "The order's stiffness depends on distant couplings, which stand in for all longer ones, so the Monte Carlo's figure is rough.", "The magnons are from linear spin-wave theory without anisotropy, and the stiffness D of ħω = Dq² is 8.2 meV Å², the geometric mean of three principal values that run from 5.3 to 10. That is an exchange stiffness A of 0.02 pJ/m. But the long waves depend too much on distant couplings for that to be given as a value.", "The remaining notes are on the crystal's structure and ground state.", "The magnetic order is undecided, since the lowest states are too close to rank with confidence. The spins lie 8.7 Å or more apart and hardly couple, so they would be paramagnetic at all but the lowest temperatures."]}, "run_times": {"this_property": ["r²SCAN+U single point, 6 runs (68 atoms, spin-polarised): from 31 s (25 k-points) to 2.0 min (24 k-points) on 16 vCPUs (AMD EPYC), summing to 6.9 min.", "UppASD, classical Heisenberg Monte Carlo temperature scan with the model's ground state and spin waves (1 spin and 6 couplings per cell, supercells of some thousands of spins): 18 s on 16 vCPUs (AMD EPYC).", "Together these used 1.9 vCPU-hours."]}}